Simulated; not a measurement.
{"formula": "BaLuCuSe2S", "space_group": "Cmcm", "property": "Bader charges", "method": {"name": "r²SCAN, with Bader's analysis of the density", "program": "our DFT code", "known_error": "In our tests on over 100 crystals, our DFT code's and VASP's mean charges of an element differed by 0.01 e in the median, and by about 0.3 e at most, in perchlorates, where our DFT code's match a calculation with all the electrons."}, "notes": ["A Bader charge is not an oxidation state: in a salt it's usually smaller, and in an alloy it also counts how the atoms share the space.", "Our own script averages the atoms' charges, and gives any maximum of the density on a bond between two like atoms of a non-metal or metalloid to those atoms.", "The remaining notes are on the crystal's structure and ground state.", "r²SCAN puts Cu's and Ag's filled d levels too high, so such a compound's gap is typically 0.6 to 1.1 eV too narrow, and can close."], "structure": {"cell": {"a": 4.065, "b": 13.865, "c": 10.22}, "sites": [["Ba", "4c", 0, 0.2634, 0.25], ["Lu", "4a", 0, 0, 0], ["Cu", "4c", 0, 0.5293, 0.25], ["Se", "8f", 0, 0.3656, 0.5572], ["S", "4c", 0, 0.9398, 0.25]], "relaxed_in": "r²SCAN", "starting_structure": "a calculated one from the Open Quantum Materials Database"}, "values": {"mean_charges_e": {"Ba": 1.47, "Lu": 1.93, "Cu": 0.37, "Se": -1.24, "S": -1.28}, "mean_basin_volumes_Å3": {"Ba": 26.1, "Lu": 14.0, "Cu": 13.8, "Se": 32.2, "S": 25.7}}, "ground_state": {"method": "r²SCAN", "program": "our DFT code", "energy_above_hull_meV_per_atom": 0, "magnetic_order": "none"}, "run_times": {"this_property": ["Our DFT code, r²SCAN single point with Bader charges (12 atoms, 144 k-points): 20 s on 4 vCPUs (AMD EPYC)."]}}